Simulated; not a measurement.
{"formula": "Pb2ReF8", "space_group": "P-1", "property": "effective masses", "method": {"name": "r²SCAN+rVV10 without spin–orbit coupling or phonons, as the bare bands' conductivity masses, averaged over each edge's carriers at 300 K", "program": "The DFT code and BoltzTraP2 26.3.1"}, "notes": ["A carrier's mass is the harmonic mean over directions.", "The distance to the next band is the least at one k-point, among the states within 0.1 eV of the edge.", "Spin–orbit coupling on its heavy atoms can change the masses markedly.", "The moments are held in their order, which a real crystal may have lost at 300 K. Another order, even of nearly the same energy, can halve or double a heavy mass.", "Values are capped at 50 mₑ. A heavier mass is only rough, and the interpolation's noise can make it far too light.", "The remaining notes are on the crystal's structure and ground state.", "Without a U, the gap in r²SCAN+rVV10 of a compound with moments on an open d shell can be several times too narrow.", "With spin–orbit coupling a gap in r²SCAN+rVV10 is usually too narrow, so it needn't be nearer the real one than the gap without.", "The magnetic orders were compared without spin–orbit coupling, which is strong on Re, and can change which is lowest.", "r²SCAN+rVV10 can choose the wrong magnetic order, or give one to a crystal that really has none."], "caution": "Some of these results are doubtful; see the notes after them.", "structure": {"cell": {"a": 4.697, "b": 5.022, "c": 7.258, "alpha": 108.32, "beta": 104.5, "gamma": 94.92}, "sites": [["Pb", "2i", 0.3213, 0.3367, 0.6573], ["Re", "1a", 0, 0, 0], ["F", "2i", 0.2359, -0.004, 0.2634], ["F", "2i", 0.2591, 0.8107, 0.8491], ["F", "2i", 0.2454, 0.6075, 0.4515], ["F", "2i", 0.2379, 0.366, 0.0391]], "relaxed_in": "r²SCAN+rVV10", "starting_structure": "a calculated one from the Alexandria database"}, "values": {"electron_mass_mₑ": 20, "electron_masses_by_direction_mₑ": {"at 23° from [111]": 11, "at 3° from [10−1]": 24, "at 20° from [1−11]": "over 50"}, "electron_mass_within_layers_mₑ": 17, "electron_density_of_states_mass_mₑ": 13, "effective_density_of_conduction_states_at_300_K_per_cm3": 1.2e+21, "distance_to_the_next_conduction_band_of_its_spin_eV": 0.0, "hole_mass_mₑ": 15, "hole_masses_by_direction_mₑ": {"at 11° from [011]": 11, "at 10° from [1−11]": 14, "at 11° from [110]": 24}, "hole_mass_within_layers_mₑ": 14, "hole_density_of_states_mass_mₑ": 9.5, "effective_density_of_valence_states_at_300_K_per_cm3": 7.3e+20, "distance_to_the_next_valence_band_of_its_spin_eV": 0.0}, "ground_state": {"method": "r²SCAN+rVV10", "program": "dft", "energy_above_hull_meV_per_atom": 0, "magnetic_order": "antiferromagnetic"}, "notes_on_the_results": {"notes": ["Electrons: 11.4 mₑ at 23° from [111], 24.3 at 3° from [10−1] and 54 at 20° from [1−11], with a harmonic mean of 20.4. Within the layers the mass runs from 12.7 mₑ along [111] to 28.1 at 20° from a, with a harmonic mean of 17.4. Their density-of-states mass, with all bands and valleys, is 13.1 mₑ. At the edge's own wavevector, the next band of its spin lies 0.08 eV higher. Among the states within 0.1 eV of the edge, that vertical distance falls to zero.", "The magnetic cell is twice as large as the crystal's primitive cell. That folds the bands, so the next band can be the same one, brought from another wavevector.", "The remaining notes are on the crystal's structure and ground state.", "The crystal's relaxation moved far from the starting structure."], "on_the_method": {"known_error": "We have no test on magnets or on bands as narrow as its electrons' and holes', whose masses depend strongly on the functional, and whose real carriers often hop as small polarons."}}, "run_times": {"this_property": ["r²SCAN+rVV10 single point with band energies, 4 runs (22 atoms, 144 k-points, spin-polarised): from 41 s (bands at 100 k-points) to 3.0 min (bands at 320 k-points) on 16 vCPUs (Intel Xeon), summing to 7.1 min.", "BoltzTraP2, band interpolation and Boltzmann transport (22 atoms, 12 bands, 365 irreducible k-points): 4 s on 4 vCPUs (AMD EPYC).", "Together these used 1.9 vCPU-hours."]}}